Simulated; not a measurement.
{"formula": "TlTaS3", "space_group": "Pnma", "property": "point defect", "of": {"defect": "S vacancy", "site": ["S", "4c", 0.2461, 0.25, 0.7875]}, "method": {"name": "DD-RSH-CAM supercell at one k-point, with the atoms held where r²SCAN left them after a search in PBEsol, and corrected for its size", "program": "VASP 6.6.1, with our DFT code for the band gap and the permittivities, and pydefect 0.10.1 for the correction", "known_error": "Seven anion vacancies' levels were 0.2 eV from measured ones on average."}, "notes": ["A shallow level's depth isn't the hybrid's own, since the model takes its mass and permittivity from the study in r²SCAN."], "caution": "Some of these results are doubtful; see the notes after them.", "structure": {"cell": {"a": 9.34, "b": 3.519, "c": 14.456}, "sites": [["Tl", "4c", 0.0253, 0.25, 0.1726], ["Ta", "4c", 0.3389, 0.25, 0.9305], ["S", "4c", 0.2461, 0.25, 0.7875], ["S", "4c", 0.3082, 0.25, 0.5], ["S", "4c", 0.479, 0.25, 0.0982]], "relaxed_in": "r²SCAN", "starting_structure": "a measured one from the Crystallography Open Database"}, "values": {"host_band_gap_eV": 1.16, "stable_charges": [2, 1, 0], "further_charges_may_be_stable": true, "transition_levels": [{"charges": "+2/+1", "above_valence_band_eV": 1.14, "below_conduction_band_eV": 0.02, "kind": "shallow donor"}, {"charges": "+1/0", "above_valence_band_eV": 1.16, "below_conduction_band_eV": 0.0, "kind": "shallow donor"}]}, "ground_state": {"method": "r²SCAN", "program": "our DFT code", "energy_above_hull_meV_per_atom": 0, "magnetic_order": "none"}, "notes_on_the_results": {"notes": ["Charges from +2 to 0 were calculated, in a supercell of 60 atoms whose images lie 10.0 Å apart. There, at one mean-value k-point, away from Γ, VASP relaxed six defect structures with PBEsol, and then, with r²SCAN, the best at each charge that the defect held. A relaxation stops, often at its first step in the second functional, once it is predicted to gain under 4 meV more in the first or 8 meV in the second, and that gain is counted. One that runs out of steps may have up to 50 meV left. The size correction (after Kumagai and Oba) uses a static permittivity of 20 to over 200 by axis. Of three sites it is on the one that is lowest at a charge of +2, by 0.86 and 0.93 eV in PBEsol. Its other charges were started only there, and on another site its levels may differ.", "VASP then ran DD-RSH-CAM on two of the defect's structures and on the perfect cell, with the atoms held. Those are the states that were stable in r²SCAN or might become so, and the hybrid hasn't tested any other charge. The valence-band top is the perfect cell's highest level, moved by r²SCAN's step from its k-point to the true top, and the gap of 1.2 eV is DD-RSH-CAM's by our DFT code. These values leave out spin–orbit coupling, which hardly changes the ground state's gap. DD-RSH-CAM's share of exact exchange falls from 100% at short range to 11% at long range, which is the inverse of the crystal's electronic permittivity, and is half way between at 0.4 Å. Where a band edge is made of d levels whose shell isn't full, DD-RSH-CAM's gap can be far too wide: by 1 to 3 eV in the monoxides from MnO to NiO (Liu et al., 2020, J. Phys.: Condens. Matter 32, 015502). In our tests it is 0.7 eV too wide in TiO₂, whose shell is empty, and in LiCoO₂, whose cobalt has no moment, it is 6.5 eV where HSE06 gives 4.2.", "As the Fermi level rises through the gap, the defect's charge goes from +2 to +1, then 0. (+2/+1) is shallow: no deeper state of its electron was found, and a hydrogen-like model with a calculated band mass of 0.73 free-electron masses binds it by roughly 0.018 eV. (+1/0) is shallow: no deeper state of its electron was found, and a hydrogen-like model with a calculated band mass of 0.73 free-electron masses binds it by under 0.01 eV. No negative state was found to be stable in the gap.", "Counting from the valence-band top, the study from r²SCAN's energies, in HSE06's gap of 1.1 eV, has (+2/+1) shallow, about 0.018 eV from the conduction-band bottom by a hydrogen-like model; (+1/0) shallow, under 0.01 eV from the conduction-band bottom by a hydrogen-like model.", "At a charge of +2, its nearest Ta (at first 2.24 Å away) moves about 0.75 Å outwards.", "At a charge of +1, DD-RSH-CAM leaves a force of 1.5 eV/Å, net of any in the perfect cell, on an atom of a localised state that misses being stable by 0.22 eV, so that state might gain up to some tenths of an eV by relaxing.", "No run was made at a negative charge, since the search stops where PBEsol shows no level of the defect's own for more electrons, so such a state isn't ruled out.", "The remaining notes are on the crystal's structure and ground state.", "Without spin–orbit coupling, a narrow gap in r²SCAN of a compound of Sb, Te, Hg or Tl can be too wide as well as too narrow."]}, "run_times": {"this_property": ["Our DFT code, r²SCAN DFPT permittivity and Born charges with their ground state (20 atoms, 84 k-points, 384-point k-mesh for the density and further k-points of its own for the field's response): 3.4 min on 16 vCPUs (AMD EPYC).", "Our DFT code, RPA@r²SCAN dielectric matrix at one q-point with its ground state (20 atoms, 3 k-points, 1,982 empty bands, 150 eV screening cutoff): 1.9 min on 16 vCPUs (Intel Xeon).", "Our DFT code, DD-RSH-CAM single point, 2 runs (20 atoms, 32 k-points): 64 s to 1.7 min each on 32 vCPUs (AMD EPYC).", "Our DFT code, DD-RSH-CAM's screened stand-in single point with band energies (20 atoms, 32 k-points, bands at 3 k-points): 2.8 min on 32 vCPUs (AMD EPYC).", "Our DFT code, r²SCAN single point (20 atoms, 20 k-points): 9 s on 4 vCPUs (AMD EPYC).", "Our DFT code, r²SCAN single point (20 atoms, 84 k-points): 19 s on 4 vCPUs (AMD EPYC).", "Our DFT code, HSE06 single point with band energies (20 atoms, 32 k-points, bands at 3 k-points): 2.1 min on 32 vCPUs (AMD EPYC).", "Our DFT code, HSE06 single point (20 atoms, 32 k-points): 93 s on 32 vCPUs (AMD EPYC).", "Our DFT code, r²SCAN single point with band energies (20 atoms, 48 k-points, bands at 4 k-points): 17 s on 4 vCPUs (AMD EPYC).", "Our DFT code, r²SCAN DFPT Γ-point phonons, permittivity and Born charges with their ground state (20 atoms, 84 k-points, 384-point k-mesh for the density and further k-points of its own for the field's response): 4.6 min on 16 vCPUs (AMD EPYC).", "Our DFT code, r²SCAN DFPT Γ-point phonons with their ground state (20 atoms, 330 k-points): 4.2 min on 16 vCPUs (AMD EPYC).", "pydefect, finite-size charge corrections, 9 runs: 2 to 5 s each on 4 vCPUs (AMD EPYC), summing to 30 s.", "Its runs, timed or not, include those on the perfect crystal, and the semilocal search for the defect's structures."]}}